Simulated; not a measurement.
{"property": "core-level binding energies and their shifts (XPS)", "surface": "GaN(0001), with three F for every four top Ga atoms", "species": "The face's own top atoms, with nothing added.", "structure_from": "r²SCAN+rVV10 in our DFT code relaxed it.", "series": ["Core levels of F-ended (0001) faces of semiconductors, changing the compound", "Core levels of GaN(0001), changing how the surface is ended"], "slab": "The slab was cut from the bulk crystal, with 4 bilayers, and H on three in four of the back's N atoms, which fills its bands. The lowest 2 bilayers and those H are held. The top's arrangement is the lowest in DFT of several that annealing with the learned potential PET-MAD-S proposed. Here its cell has 48 N, 48 Ga, 9 H and 9 F in all, on 1.05 nm². The slab is undoped, so the field of the crystal's spontaneous polarisation isn't screened by carriers. In the pattern that was calculated for this cell, two F in three lean into uneven bridges.", "definition": "A binding energy is the energy that takes one electron out of that atom's core shell, with the other electrons relaxed and the nuclei held, as in the main line of an X-ray photoelectron spectrum (XPS). It counts from the clean face's vacuum level, with the substrate's own lines held where they are on the clean face, as spectra are aligned in practice. A measured spectrum counts from the sample's Fermi level, and so lies several eV lower, so it's the distances between the lines here, the substrate's included, that compare with one. A shift is this line less the other, so that a positive one is a higher binding energy. Its initial-state part is the change in the depth of the shell's Kohn–Sham level without a hole, and its final-state part is the rest, which is negative where the hole is better screened. Satellites, multiplets and vibrations are left out.", "method": "Plane-wave PAW DFT in VASP 6.6.1, in r²SCAN, HSE06 and PBEsol, all on that one structure, with a cutoff of 450 eV, real-space projectors, Gaussian smearing of 0.05 eV, a shifted 2×2 mesh, and the Coulomb kernel cut off across the vacuum. The PAW files are N_GW, Ga_d, H and F. Each energy is the difference of two self-consistent total energies, with and without the hole (ΔSCF). The hole is spherical and has no spin, and the rest of the core is frozen. The runs have no spin. The electron leaves the slab. Our own classical correction turns the thin slab, with a hole in every cell, into a thick solid with one hole. It treats the hole as a charge in a layered dielectric (after Komsa and Pasquarello, Phys. Rev. Lett. 110, 095505, 2013), whose permittivity is the slab's own answer to a field in r²SCAN. With a hole the bands' fillings are held, with few or no empty bands, so VASP's warnings of too few bands and of their order are expected. The energy is minimised until a step gains under 3 meV, or for at most 16 steps (twice, if those still gain over 30), in PBEsol from the ground state's orbitals, and then in each other functional from the last one's. That aims at the state which grows out of the ground state, though where the hole pulls an empty level down, electrons can drift into it. HSE06 took one point of that mesh, plus r²SCAN's change from there to the whole mesh. Charges are Bader's, from critic2, and count the hole's own. They're only a rough guide to a shift, since a hole makes its atom's basin swell, and the border between two atoms of one element moves easily. A bond here is a distance within about 0.4 Å of the sum of two covalent radii.", "scale": "The calculation gives only differences, so each functional is made to match one measured line of each element, which no shift depends on: F 1s at 694.31 eV in HF gas (as given by Beach, 1985); Ga 2p3/2 at 1116.4 eV from the Fermi level in gallium (as given by the X-Ray Data Booklet), with HSE06 made to match r²SCAN on GaMe3 gas instead; N 1s at 405.52 eV in NH3 gas (as given by Jana and Herbert, 2023). ", "known_errors": "Our lab check was on OH, water and small molecules on oxides, half of them on TiO₂. r²SCAN missed 14 measured shifts between two lines of one element in one sample by 0.30 eV on average, or 11% of their mean size (HSE06 by 0.31 eV and PBEsol by 0.29 eV), and by 1.1 at most, and had the right sign in 14 of the 14 of 0.2 eV or more. It missed 4 distances between lines of unlike elements by 0.34 eV on average, or 0.16% (HSE06 by 0.26 eV and PBEsol by 0.53 eV), and by 0.5 at most. That met our own marks. It had no case like this one, with such a species on this sort of substrate, so these values' errors may be larger. The scale of Ga is set in a metallic crystal, and carries over to other materials less well. On such scales r²SCAN's binding energies of gases were off from measurements by -0.1 to +0.1 eV for Sn, -1.2 to -0.3 eV for Ti, -1.1 to -0.3 eV for Cr, +0.3 to +0.4 eV for Fe and +0.2 to +0.9 eV for Co (at most 0.3%), and no other element was tested. A distance between such a line and another element's has that error too, and shifts between like compounds should be surer. On the molecules by which we chose the PAW files, r²SCAN's shifts differed on average from those of all-electron PySCF, whose whole core relaxes, by 0.03 eV for F (3%; 8 molecules; 0.01 eV in the final-state part alone), 0.04 eV for Ga (2%; 4 molecules; 0.29 eV in the final-state part alone) and 0.04 eV for N (1%; 8 molecules; 0.02 eV in the final-state part alone). In tests on a few insulators and semiconductors, a line moved by 0.03 eV on average and 0.16 at most with the holes twice as far apart, at the same coverage (21 holes, in PBEsol); by 0.03 eV on average and 0.10 at most with a thicker slab (9 holes, in PBEsol); by 0.01 eV on average and 0.08 at most with a finer k-mesh (15 holes, in PBEsol); by 0.03 eV on average and 0.13 at most with a cutoff of 600 eV and exact projectors (9 holes, in r²SCAN). Between our thin slabs of one compound, the distance of the substrate's own lines from each other varies by up to about 0.4 eV (0.7 in SrTiO₃). A line also depends on its structure: bonds 0.02 Å shorter moved one molecule's Hf 4f by 0.22 eV.", "substrate": {"about": "Its own lines are of a hole on one atom near the clean slab's middle, which is only 6 Å under its outermost atoms, moved by their initial-state shifts to the mean of that element's atoms there.", "doubt": "This polar slab has a field of its own, which tilted the inner levels by about 0.12 eV a bilayer in a PBEsol test of one ending. That lowers the top's lines against the substrate's own by roughly 0.2 eV, which isn't taken out, and can be most of a shift.", "binding_energy_eV": {"Ga 2p3/2": {"r²SCAN": 1124.13, "HSE06": 1124.23, "PBEsol": 1123.95}, "N 1s": {"r²SCAN": 404.15, "HSE06": 404.29, "PBEsol": 404.34}}, "standard_deviation_of_those_atoms'_levels_in_r²SCAN_eV": {"Ga": 0.12, "N": 0.07}, "electronic_permittivity_in_the_slab's_middle_in_r²SCAN": 5.4}, "lines": [{"line": "F 1s", "atom": "F1", "which_is": "F bonded to Ga", "atoms_like_it_with_itself": 3, "bond_lengths_ang": {"Ga": [1.77]}, "height_over_the_clean_face's_outermost_heavy_atom_ang": 0.0, "binding_energy_eV": {"r²SCAN": 690.47, "HSE06": 690.45, "PBEsol": 690.44}, "in_r²SCAN": {"bader_charge_without_and_with_the_hole_e": [-0.74, 0.03], "correction_for_the_hole's_images_already_included_eV": 3.08}}, {"line": "Ga 2p3/2", "atom": "Ga2", "which_is": "Ga bonded to 3 N and 2 F", "atoms_like_it_with_itself": 3, "bond_lengths_ang": {"N": [1.92, 1.98, 1.98], "F": [2.18, 2.18]}, "height_over_the_clean_face's_outermost_heavy_atom_ang": -1.8, "binding_energy_eV": {"r²SCAN": 1124.84, "HSE06": 1125.01, "PBEsol": 1124.57}, "shifts": [{"from": "the substrate's own line", "eV": {"r²SCAN": 0.72, "HSE06": 0.78, "PBEsol": 0.63}, "initial-state_part_in_r²SCAN_eV": 0.29, "final-state_part_in_r²SCAN_eV": 0.43}], "in_r²SCAN": {"bader_charge_without_and_with_the_hole_e": [1.75, 2.04], "correction_for_the_hole's_images_already_included_eV": 2.8}}, {"line": "N 1s", "atom": "N3", "which_is": "N bonded to 4 Ga", "atoms_like_it_with_itself": 5, "bond_lengths_ang": {"Ga": [1.89, 1.92, 1.93, 1.93]}, "height_over_the_clean_face's_outermost_heavy_atom_ang": -2.6, "binding_energy_eV": {"r²SCAN": 403.81, "HSE06": 403.95, "PBEsol": 404.01}, "shifts": [{"from": "the substrate's own line", "eV": {"r²SCAN": -0.34, "HSE06": -0.34, "PBEsol": -0.33}, "initial-state_part_in_r²SCAN_eV": -0.54, "final-state_part_in_r²SCAN_eV": 0.2}], "in_r²SCAN": {"bader_charge_without_and_with_the_hole_e": [-1.6, -1.34], "correction_for_the_hole's_images_already_included_eV": 2.76}}, {"line": "N 1s", "atom": "N4", "which_is": "N bonded to 4 Ga", "atoms_like_it_with_itself": 7, "bond_lengths_ang": {"Ga": [1.95, 1.97, 1.98, 1.99]}, "height_over_the_clean_face's_outermost_heavy_atom_ang": -2.3, "binding_energy_eV": {"r²SCAN": 404.2, "HSE06": 404.35, "PBEsol": 404.38}, "shifts": [{"from": "the substrate's own line", "eV": {"r²SCAN": 0.05, "HSE06": 0.07, "PBEsol": 0.04}, "initial-state_part_in_r²SCAN_eV": 0.07, "final-state_part_in_r²SCAN_eV": -0.02}], "in_r²SCAN": {"bader_charge_without_and_with_the_hole_e": [-1.56, -1.32], "range_of_the_like_atoms'_initial-state_shifts_from_this_one_eV": [-0.05, 0.0], "correction_for_the_hole's_images_already_included_eV": 2.76}}, {"line": "F 1s", "atom": "F5", "which_is": "F bonded to 2 Ga", "atoms_like_it_with_itself": 6, "bond_lengths_ang": {"Ga": [1.95, 2.18]}, "height_over_the_clean_face's_outermost_heavy_atom_ang": -0.5, "binding_energy_eV": {"r²SCAN": 691.31, "HSE06": 691.26, "PBEsol": 691.24}, "in_r²SCAN": {"bader_charge_without_and_with_the_hole_e": [-0.76, -0.03], "correction_for_the_hole's_images_already_included_eV": 2.96}}, {"line": "Ga 2p3/2", "atom": "Ga6", "which_is": "Ga bonded to F and 3 N", "atoms_like_it_with_itself": 3, "bond_lengths_ang": {"F": [1.77], "N": [1.95, 1.97, 1.97]}, "height_over_the_clean_face's_outermost_heavy_atom_ang": -1.7, "binding_energy_eV": {"r²SCAN": 1124.04, "HSE06": 1124.18, "PBEsol": 1123.84}, "shifts": [{"from": "the substrate's own line", "eV": {"r²SCAN": -0.08, "HSE06": -0.06, "PBEsol": -0.1}, "initial-state_part_in_r²SCAN_eV": -0.56, "final-state_part_in_r²SCAN_eV": 0.48}], "in_r²SCAN": {"bader_charge_without_and_with_the_hole_e": [1.73, 2.07], "correction_for_the_hole's_images_already_included_eV": 2.84}}, {"line": "Ga 2p3/2", "atom": "Ga7", "which_is": "Ga bonded to 3 N and F", "atoms_like_it_with_itself": 6, "bond_lengths_ang": {"N": [1.91, 1.93, 1.95], "F": [1.95]}, "height_over_the_clean_face's_outermost_heavy_atom_ang": -1.8, "binding_energy_eV": {"r²SCAN": 1124.56, "HSE06": 1124.71, "PBEsol": 1124.32}, "shifts": [{"from": "the substrate's own line", "eV": {"r²SCAN": 0.44, "HSE06": 0.47, "PBEsol": 0.38}, "initial-state_part_in_r²SCAN_eV": 0.0, "final-state_part_in_r²SCAN_eV": 0.44}], "in_r²SCAN": {"bader_charge_without_and_with_the_hole_e": [1.75, 2.07], "correction_for_the_hole's_images_already_included_eV": 2.8}}], "agreement_of_the_functionals": {"shifts_whose_sign_they_agree_on": 3, "shifts_whose_sign_they_disagree_on": 0, "other_shifts_within_0.1_eV_of_zero_in_one_or_more": 2, "their_mean_span": "0.07 eV, or 21% of the shifts' mean size"}, "structure": {"about": "In Å, with z along the outward normal. The atoms with lines are numbered, and the slab's nearest atoms follow.", "cell_ang": [[11.006, 0.0, 0.0], [-5.503, 9.531, 0.0], [0.0, 0.0, 22.0]], "atoms": ["F1 0.00 0.00 0.00", "Ga2 0.22 -3.37 -1.76", "N3 -3.22 0.00 -2.56", "N4 -3.40 -6.33 -2.34", "F5 -3.90 1.43 -0.52", "Ga6 0.30 0.00 -1.74", "Ga7 -2.48 1.63 -1.85", "Ga -3.31 0.00 -4.46", "N -3.35 3.17 -2.56", "N -0.66 -4.88 -2.56", "Ga -4.97 0.00 -1.76", "Ga -2.48 -1.64 -1.85", "N 2.16 0.00 -2.35", "N -0.59 1.64 -2.34", "Ga -2.44 -4.70 -1.85", "N -0.59 -1.65 -2.34", "Ga -2.42 -7.93 -1.74", "N 2.11 -3.21 -2.34", "Ga -5.29 -6.18 -1.76", "Ga -3.36 -6.36 -4.33", "F 0.93 -5.01 -0.52", "F -1.56 -3.58 -0.52", "Ga -5.12 3.19 -1.85", "F -1.56 3.56 -0.52", "F -3.90 -1.44 -0.52", "N -6.05 1.56 -2.34", "F -4.58 -4.53 -0.52", "F -2.27 -7.67 0.00", "N -2.40 -1.60 -5.06", "N -2.40 1.59 -5.06", "Ga -2.44 4.70 -1.84"]}, "run_times": ["the ground state of a slab in VASP, in PBEsol and then r²SCAN, with its answer to a field (114 atoms): 1,205 s on 16 vCPUs (AMD EPYC).", "the ground state of a slab in VASP, in PBEsol and then r²SCAN and then HSE06 (114 atoms): 3,571 s on 16 vCPUs (AMD EPYC).", "a core hole of a slab in VASP, in PBEsol and then r²SCAN, 9 runs (114 atoms): 475 to 853 s each on 16 vCPUs (AMD EPYC, Intel Xeon).", "a core hole of a slab in VASP, in PBEsol and then r²SCAN and then HSE06, 9 runs (114 atoms): 1,250 to 2,895 s each on 16 vCPUs (AMD EPYC, Intel Xeon)."]}